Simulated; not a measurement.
{"formula": "Zr5Bi2", "space_group": "C2/c", "property": "electric field gradients and quadrupole couplings", "method": {"name": "r²SCAN", "program": "dft", "known_error": "In our tests on 74 crystals, 83 quadrupole couplings of various elements lay typically 10% from the measured ones, and within 25% four times in five, though small ones can be far off."}, "notes": ["The gradients are for atoms at rest. Vzz is the tensor's principal value of largest size. A coupling is the size of eQVzz/h, for the isotope's tabulated quadrupole moment Q (Stone, IAEA, INDC(NDS)-0833, 2021, and for Bi arXiv:2503.19488). A site's number counts its element's sites in the structure's order. The gradients are calculated with harder PAW data than usual, which can change the gradients at elements other than Bi by about a tenth.", "Spin–orbit coupling is left out, which can move the gradients at and beside Bi. In our tests it moved some heavy elements' by next to nothing, and Bi's in Bi₂Se₃ by over half."], "caution": "Some of these results are doubtful; see the notes after them.", "values": {"sites": {"Zr1": {"Vzz_1e21_V_per_m2": -9.35, "asymmetry": 0.34, "isotope": "91Zr", "quadrupole_coupling_size_MHz": 39.8, "highest_NQR_line_MHz": 11.7}, "Zr2": {"Vzz_1e21_V_per_m2": -3.0, "asymmetry": 0.9, "isotope": "91Zr", "quadrupole_coupling_size_MHz": 12.8, "highest_NQR_line_MHz": 3.43}, "Zr3": {"Vzz_1e21_V_per_m2": 4.95, "asymmetry": 0.82, "isotope": "91Zr", "quadrupole_coupling_size_MHz": 21.1, "highest_NQR_line_MHz": 5.74}, "Bi": {"Vzz_1e21_V_per_m2": -14.9, "asymmetry": 0.55, "Vzz_axis": "at 31° to its shortest bond (to Zr)", "isotope": "209Bi", "quadrupole_coupling_size_MHz": 152, "highest_NQR_line_MHz": 24.6}}}, "structure": {"cell": {"a": 15.969, "b": 5.67, "c": 7.283, "beta": 91.81}, "sites": [["Zr", "4e", 0, 0.1474, 0.25], ["Zr", "8f", 0.0725, 0.3748, 0.6079], ["Zr", "8f", 0.2127, 0.3696, 0.3219], ["Bi", "8f", 0.1397, 0.1314, 0.962]], "relaxed_in": "r²SCAN", "starting_structure": "a calculated one from the Alexandria database"}, "ground_state": {"method": "r²SCAN", "program": "dft", "energy_above_hull_meV_per_atom": 93, "magnetic_order": "none"}, "notes_on_the_results": {"notes": ["By Löwdin's projections, Bi's p orbital along the axis of Vzz holds 1.25 electrons, and the two across it 1.21 each on average. These counts move charge from anions to cations, so they compare only between sites with like neighbours, and to about 0.03 electron. In our tests an imbalance of under 0.2 electron followed the gradient poorly.", "At Zr1, Zr2 and Zr3, a coarser mesh of k-points may change the gradient by up to a quarter, or by 0.04 × 10²¹ V/m² where it is small.", "Where the asymmetry is near 1, Vzz's sign and axis say little."]}, "run_times": {"this_property": ["r²SCAN single point with electric field gradients, 2 runs (14 atoms, 800 eV cutoff): 20 s (288 k-points) and 2.0 min (576 k-points) on 16 vCPUs.", "r²SCAN single point (14 atoms, 288 k-points): 21 s on 16 vCPUs (AMD EPYC).", "Together these used 43 vCPU-minutes."]}}